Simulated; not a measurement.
{"formula": "LuNi2Sn", "space_group": "Fm-3m", "property": "surface energy and work function", "of": {"face": "(1 1 0)", "termination": "LuNi2Sn, with LuNi2Sn at 2.24 Å beneath it as cut"}, "method": {"name": "r²SCAN on a slab", "program": "dft", "known_error": "In our r²SCAN tests, work functions were 0.2 eV too low on average and up to 0.7 (37 faces of 16 crystals), and five elements' mean surface energies within 21% of measurement; compounds' are untested."}, "notes": ["The slab has no spin, so any moment that Ni would take up at the face is left out.", "The surface stress is rough: in our test on one face of a metal, it went from 0.8 to 1.9 N/m with the mesh and the thickness.", "The cut breaks 14.1 Lu–Ni (2.75 Å), 14.1 Lu–Sn (3.17 Å), 14.1 Ni–Ni (3.17 Å) and 14.1 Ni–Sn (2.75 Å) bonds per nm², for the two new faces together.", "The slab is bare and stoichiometric. A learned potential (PET-OMat) chose its cut and starting positions, from which r²SCAN relaxed it. A reconstruction may have been missed, and no other thickness was tried.", "The values leave out spin–orbit coupling.", "The remaining notes are on the crystal's structure and ground state.", "A real form can lie above another if it is made at high pressure or temperature. DFT can also misrank two forms, as r²SCAN puts rutile above anatase, and hcp Co above bcc."], "caution": "The crystal's structure or ground state is in some doubt; see the notes after the results.", "structure": {"cell": {"a": 6.342}, "sites": [["Lu", "4a", 0, 0, 0], ["Ni", "8c", 0.25, 0.25, 0.25], ["Sn", "4b", 0.5, 0.5, 0.5]], "relaxed_in": "r²SCAN", "starting_structure": "a measured one from the Crystallography Open Database", "slab": {"atoms": 28, "thickness_A": 15.7, "surface_cell": {"a": 4.48, "b": 6.34, "gamma": 90.0}}}, "values": {"surface_energy_J_per_m2": 1.27, "work_function_eV": 3.64, "tensile_surface_stress_averaged_over_directions_N_per_m": 3.0, "outer_atoms_move_out_from_slab_middle_A": {"Ni": -0.15, "Lu": 0.24, "Sn": 0.05}}, "ground_state": {"method": "r²SCAN", "program": "dft", "energy_above_hull_meV_per_atom": 40, "magnetic_order": "none"}, "notes_on_the_results": {"notes": ["The remaining notes are on the crystal's structure and ground state.", "The crystal lies 40 meV per atom above another structure of this formula, one from OQMD in space group P6_3/mmc."]}, "run_times": {"this_property": ["The learned potential PET-OMat, first guess at the structure, which DFT may not use (4 atoms): 11 s on 4 vCPUs (AMD EPYC).", "The learned potential PET-OMat, screening and relaxations of candidate slabs, 3 runs (at most 112 atoms): from 33 s (1 face) to 1.8 min (8 faces) on 16 vCPUs, summing to 3.0 min.", "r²SCAN relaxation in a fixed cell, 5 runs (cell with vacuum): from 15 s (16 atoms, 81 k-points, 5 steps) to 77 s (40 atoms, 45 k-points, 5 steps) on 16 vCPUs (AMD EPYC), summing to 3.3 min.", "r²SCAN single point, 7 runs: from 18 s (16 atoms, 169 k-points, cell with vacuum) to 89 s (40 atoms, 91 k-points, cell with vacuum) on 16 vCPUs, summing to 5.0 min.", "r²SCAN single point, 3 runs (4 atoms): from 51 s (3,042 k-points) to 58 s (3,393 k-points) on 4 vCPUs, summing to 2.8 min.", "Together these used 3.2 vCPU-hours.", "These runs were for 5 cuts of its faces together."]}}